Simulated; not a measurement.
{"formula": "NbON", "space_group": "P2_1/c", "property": "phonon spectrum", "method": {"name": "harmonic phonons by finite displacements in r²SCAN", "program": "The DFT code for the forces and phonopy 4.13 for the interpolation, with our own scripts for the force constants and sums", "known_error": "In our tests of r²SCAN on insulators without moments, the highest optical frequency at Γ, without any longitudinal shift, was typically 1.3% from the measured one (91 crystals) and the entropy at 298 K 1.2% (62), with nine in ten within about 6 and 4%, but one soft polar mode was 30% too low."}, "notes": ["The force constants are from frozen waves at 8 distinct wavevectors, on a superlattice that is at least 9 Å across.", "The LO–TO splitting is from Born charges and ε∞ found by perturbation theory with r²SCAN.", "On a superlattice under 10 Å across the displacements may be off by 5% or more, since it has few of the long waves on which they rest.", "The sums over the modes are given whether or not the crystal survives to each temperature, and leave out anharmonicity and thermal expansion.", "An instability between the calculated wavevectors could be missed, as could a weak one to a uniform strain.", "The Debye temperature is that of a Debye spectrum with the same mean frequency, and can lie far from the usual one, which rests on the sound waves.", "The dispersion's lines are in the reciprocal axes of the conventional cell, and run from Γ up to the wave that doubles the primitive cell. A point with * is interpolated, which is least sure for the lowest branches, and can make a real mode imaginary. At ζ = 0 the longitudinal modes have their shift for that direction. On a superlattice under 10 Å across, a low mode with * can be off by half or more, as one was in our test of HfVGe.", "Wavevectors q are in the reciprocal axes of the conventional cell.", "The remaining notes are on the crystal's structure and ground state.", "The gap in r²SCAN is typically 20 to 30% too narrow, by our tests."], "structure": {"cell": {"a": 4.982, "b": 5.04, "c": 5.197, "beta": 99.72}, "sites": [["Nb", "4e", 0.2074, 0.0483, 0.2804], ["O", "4e", 0.4394, 0.1782, 0.6503], ["N", "4e", 0.0547, 0.7451, 0.5253]], "relaxed_in": "r²SCAN", "starting_structure": "a measured one from the Crystallography Open Database"}, "values": {"has_imaginary_modes": false, "highest_frequency_cm-1": 827, "optical_frequencies_at_gamma_cm-1": [152, 181, 188, 200, 213, 235, 250, 256, 263, 301, 316, 340, 368, 377, 398, 415, 424, 428, 431, 476, 481, 482, 498, 504, 523, 596, 629, 665, 702, 726, 748, 788, 809], "frequencies_at_zone_boundary_cm-1": {"q = (1/2, 0, 0)": [108, 131, 136, 160, 184, 185, 225, 228, 244, 245, 264, 268, 279, 283, 347, 350, 393, 400, 406, 415, 429, 437, 479, 484, 497, 512, 550, 597, 613, 630, 677, 704, 717, 794, 795, 827], "q = (0, 0, 1/2)": [109, 109, 130, 130, 203, 203, 233, 233, 251, 251, 284, 284, 313, 313, 338, 338, 399, 399, 428, 428, 437, 437, 466, 466, 504, 504, 573, 573, 635, 635, 692, 692, 746, 746, 788, 788], "q = (0, 1/2, 0)": [118, 118, 149, 149, 209, 209, 242, 242, 254, 254, 279, 279, 300, 300, 322, 322, 379, 379, 424, 424, 452, 452, 466, 466, 524, 524, 566, 566, 647, 647, 666, 666, 761, 761, 806, 806], "q = (1/2, 1/2, 0)": [135, 135, 163, 163, 173, 173, 225, 225, 280, 280, 283, 283, 307, 307, 335, 335, 393, 393, 413, 413, 434, 434, 500, 500, 538, 538, 573, 573, 630, 630, 645, 645, 740, 740, 802, 802], "q = (1/2, 1/2, 1/2)": [138, 138, 164, 164, 176, 176, 198, 198, 272, 272, 297, 297, 322, 322, 340, 340, 427, 427, 431, 431, 474, 474, 546, 546, 550, 550, 579, 579, 604, 604, 641, 641, 736, 736, 758, 758], "q = (1/2, 0, 1/2)": [158, 158, 167, 167, 198, 198, 236, 236, 245, 245, 262, 262, 301, 301, 354, 354, 403, 403, 411, 411, 438, 438, 485, 485, 553, 553, 589, 589, 610, 610, 617, 617, 766, 766, 802, 802], "q = (0, 1/2, 1/2)": [162, 162, 180, 180, 188, 188, 228, 228, 262, 262, 270, 270, 296, 296, 337, 337, 398, 398, 450, 450, 454, 454, 478, 478, 575, 575, 591, 591, 629, 629, 656, 656, 719, 719, 785, 785]}, "dispersion_cm-1": {"(ζ, 0, 0)": {"ζ = 0": [0, 0, 0, 152, 181, 188, 200, 213, 235, 256, 257, 263, 301, 318, 340, 368, 398, 409, 415, 428, 431, 438, 476, 481, 498, 504, 504, 596, 629, 665, 702, 716, 726, 786, 788, 809], "ζ = 1/4*": [61, 81, 132, 164, 183, 184, 196, 215, 227, 251, 260, 268, 296, 310, 342, 359, 398, 406, 412, 421, 432, 445, 457, 490, 499, 500, 528, 597, 623, 653, 684, 714, 718, 790, 791, 821], "ζ = 1/2": [108, 131, 136, 160, 184, 185, 225, 228, 244, 245, 264, 268, 279, 283, 347, 350, 393, 400, 406, 415, 429, 437, 479, 484, 497, 512, 550, 597, 613, 630, 677, 704, 717, 794, 795, 827]}, "(0, ζ, 0)": {"ζ = 0": [0, 0, 0, 152, 181, 188, 200, 215, 235, 250, 262, 283, 301, 316, 340, 368, 377, 398, 421, 424, 428, 476, 481, 482, 492, 504, 523, 594, 629, 665, 702, 726, 740, 748, 805, 809], "ζ = 1/4*": [63, 80, 141, 150, 190, 202, 206, 220, 228, 266, 269, 285, 303, 316, 327, 353, 378, 399, 409, 424, 442, 454, 465, 489, 510, 516, 524, 594, 633, 662, 681, 698, 748, 759, 807, 807], "ζ = 1/2": [118, 118, 149, 149, 209, 209, 242, 242, 254, 254, 279, 279, 300, 300, 322, 322, 379, 379, 424, 424, 452, 452, 466, 466, 524, 524, 566, 566, 647, 647, 666, 666, 761, 761, 806, 806]}, "(0, 0, ζ)": {"ζ = 0": [0, 0, 0, 152, 181, 188, 200, 213, 235, 256, 257, 263, 301, 316, 340, 368, 383, 398, 415, 428, 431, 449, 476, 481, 495, 498, 504, 596, 629, 665, 702, 713, 726, 760, 788, 809], "ζ = 1/4*": [60, 65, 135, 162, 165, 187, 202, 209, 251, 257, 280, 291, 310, 320, 325, 350, 386, 401, 423, 426, 438, 460, 467, 475, 486, 505, 510, 611, 635, 645, 695, 707, 727, 770, 773, 804], "ζ = 1/2": [109, 109, 130, 130, 203, 203, 233, 233, 251, 251, 284, 284, 313, 313, 338, 338, 399, 399, 428, 428, 437, 437, 466, 466, 504, 504, 573, 573, 635, 635, 692, 692, 746, 746, 788, 788]}}, "density_of_states": {"bin_width_cm-1": 50, "percent_of_modes": [0, 1, 5, 11, 8, 10, 10, 4, 10, 9, 6, 5, 7, 5, 4, 6, 2]}, "mean_frequency_cm-1": 420, "mean_frequency_by_element_cm-1": {"Nb": 248, "O": 446, "N": 566}, "debye_temperature_of_the_mean_frequency_K": 806, "widest_gap_cm-1": 0, "zero_point_energy_meV_per_atom": 78.2, "vibrational_free_energy_meV_per_atom": {"50 K": 78, "100 K": 77, "200 K": 72, "298 K": 60, "600 K": -11, "1000 K": -159}, "vibrational_entropy_J_per_K_mol_atoms": {"50 K": 0.4, "100 K": 2.5, "200 K": 8.8, "298 K": 14.9, "600 K": 29.3, "1000 K": 41.2}, "isochoric_heat_capacity_J_per_K_mol_atoms": {"50 K": 1.3, "100 K": 5.4, "200 K": 13.1, "298 K": 17.6, "600 K": 22.6, "1000 K": 24.0}, "isochoric_specific_heat_at_298_K_J_per_g_K": 0.43, "mean_on_site_force_constant_N_per_m": {"Nb": 409, "O": 215, "N": 285}, "rms_displacement_along_one_axis_at_298_K_Å": {"Nb": 0.049, "O": 0.07, "N": 0.061}, "rms_displacement_along_one_axis_at_0_K_Å": {"Nb": 0.03, "O": 0.053, "N": 0.049}, "rms_displacement_by_axis_at_298_K_Å": {"Nb": {"a": 0.05, "b": 0.049, "c": 0.049}, "O": {"a": 0.065, "b": 0.074, "c": 0.073}, "N": {"a": 0.065, "b": 0.06, "c": 0.06}}}, "ground_state": {"method": "r²SCAN", "program": "dft", "energy_above_hull_meV_per_atom": 0, "magnetic_order": "none"}, "notes_on_the_results": {"notes": ["The optical frequencies at Γ are without the shift of the longitudinal modes, which takes none above the highest.", "The zone's boundary is listed only where a wave doubles the cell. The softest mode there has 84% of its kinetic energy on Nb and 16% on N, and moves the atoms mostly along c. N moves furthest.", "The spectrum has no gap wider than 6 cm⁻¹."]}, "run_times": {"this_property": ["r²SCAN single point, 19 runs (12 atoms, 192 k-points): 14 to 24 s each on 4 vCPUs (AMD EPYC), summing to 6.2 min.", "r²SCAN single point, 63 runs (24 atoms, 96 k-points): 12 to 46 s each on 16 vCPUs, summing to 18 min.", "r²SCAN DFPT permittivity and Born charges with their ground state (12 atoms, 120 k-points, further k-points of its own for the field's response): 11 s on 16 vCPUs (AMD EPYC).", "phonopy, phonon spectrum and thermal properties from given force constants (12 atoms): 4 s on 4 vCPUs (AMD EPYC).", "phonopy, phonon density of states from given force constants (12 atoms): 2 s on 4 vCPUs (AMD EPYC).", "phonopy, phonon dispersion from given force constants (12 atoms): 2 s on 4 vCPUs (AMD EPYC).", "Together these used 5.3 vCPU-hours."]}}